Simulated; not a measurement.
{"formula": "Ba2GaGeN", "space_group": "P2_1/m", "property": "band gap", "method": {"name": "HSE06, without phonons or spin–orbit coupling, but for the values that name the coupling", "program": "dft"}, "notes": ["HSE06's band edges were sought on its k-mesh, at points where the ground state's bands lie at or near their edges, and where its own levels pointed to a narrower gap. So a place that symmetry doesn't fix is usually taken from those bands, and is only rough.", "Coordinates of k are in the reciprocal axes of the conventional cell."], "values": {"band_gap_eV": 0.38, "gap_type": "indirect", "valence_top_at": "Γ", "conduction_bottom_at": "near k = (0.49, 0.45, −0.46)", "least_direct_gap_eV": 0.8, "least_direct_gap_at": "near k = (0.06, 0, −0.01)", "band_gap_with_spin_orbit_eV": 0.38}, "structure": {"cell": {"a": 7.246, "b": 4.183, "c": 9.266, "beta": 108.85}, "sites": [["Ba", "2e", 0.1887, 0.25, 0.3819], ["Ba", "2e", 0.2033, 0.25, 0.961], ["Ga", "2e", 0.5398, 0.25, 0.754], ["Ge", "2e", 0.6574, 0.25, 0.2969], ["N", "2e", 0.8146, 0.25, 0.828]], "relaxed_in": "r²SCAN+rVV10", "starting_structure": "a measured one from the Crystallography Open Database"}, "ground_state": {"method": "r²SCAN+rVV10", "program": "dft", "energy_above_hull_meV_per_atom": 0, "band_gap_eV": 0.1, "magnetic_order": "none"}, "notes_on_the_results": {"notes": ["Spin–orbit coupling doesn't change the gap in r²SCAN on this structure, and so is taken not to change HSE06's."], "on_the_method": {"known_error": "In our tests on 27 semiconductors to which it gave under 1 eV, HSE06 missed the measured gap by 0.2 eV on average."}}, "run_times": {"this_property": ["HSE06 single point with band energies, 4 runs (10 atoms, 70 k-points): from 1.9 min (bands at 2 k-points) to 3.8 min (bands at 14 k-points) on 16 vCPUs (AMD EPYC), summing to 12 min.", "r²SCAN single point, 2 runs (10 atoms): 6 s (36 k-points) and 14 s (144 k-points) on 4 vCPUs (AMD EPYC).", "r²SCAN single point with band energies (10 atoms, 96 k-points, bands at 160 k-points): 9 s on 16 vCPUs (AMD EPYC).", "r²SCAN single point with band energies, 2 runs (10 atoms, 96 k-points): 12 s (bands at 15 k-points) and 13 s (bands at 22 k-points) on 4 vCPUs (AMD EPYC).", "r²SCAN+SOC single point with band energies (10 atoms, 60 k-points, with a search for the band edges): 4.1 min on 16 vCPUs (AMD EPYC).", "Together these used 4.5 vCPU-hours.", "Of these, the runs added for a study of the band edges with spin–orbit coupling used 71 vCPU-minutes."]}}